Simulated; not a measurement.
{"formula": "PbS", "space_group": "Fm-3m", "property": "sound speeds, the Debye temperature, and rough estimates of the thermal conductivity", "method": {"name": "Christoffel's equation for sound, starting from the crystal as relaxed in AM05", "program": "VASP 6.6.1", "run_in": "AM05", "by_quantity": ["Debye temperature, longitudinal speed of sound, transverse speed of sound: AM05, from the elastic constants"], "in_general": "The elastic constants, from strained cells in the ground state's own method, give the speeds and the Debye temperature. Cahill's model gives the conductivity of a glass, and Slack's formula a rough one for the crystal, with no scattering calculated and the anharmonicity guessed from Poisson's ratio. In our test on 51 measured crystals, with r²SCAN's elastic constants, Slack's was typically off by a factor of 2.6, either way. The ground state's own program gives the stresses. Our own scripts fit the elastic constants to them, and apply the published formulas."}, "values": {"longitudinal_sound_speed_of_a_polycrystal_in_km/s": 3.64, "shear_sound_speed_of_a_polycrystal_in_km/s": 2.06, "Debye_mean_of_the_sound_speeds_in_km/s": 2.22, "highest_sound_speed_in_any_direction_in_km/s": 4.31, "lowest_sound_speed_in_any_direction_in_km/s": 1.63, "acoustic_impedance_of_a_polycrystal_in_MRayl": 27.9, "Debye_temperature_from_the_elastic_constants_in_K": 223, "least_lattice_thermal_conductivity_at_300_K_by_Cahill's_model_in_W/(m_K)": 0.48, "lattice_thermal_conductivity_at_300_K_by_Slack's_formula_in_W/(m_K)": 10.7}, "structure": {"cell": {"a": 5.916}, "sites": [["Pb", "4a", 0, 0, 0], ["S", "4b", 0.5, 0.5, 0.5]], "relaxed_in": "AM05", "starting_structure": "a measured one from the Crystallography Open Database"}, "notes_on_the_results": {"notes": ["Sound, from the elastic constants by VASP's AM05: in a polycrystal 3.64 km/s lengthwise and 2.06 in shear, from a bulk modulus of 58.0 GPa, a shear modulus of 32.7 GPa and a density of 7.68 g/cm³. Its acoustic impedance is 27.9 MRayl.", "The three waves' speeds in km/s are 4.31, 1.63 and 1.63 along a. Over all directions they range from 1.63 to 4.31.", "Debye temperature: 223 K, from a mean speed of 2.22 km/s, which is over the single crystal's directions and weights the slowest waves most.", "Cahill's model gives 0.48 W/(m K) at 300 K for the conductivity that its lattice would have as a glass, which is roughly the least that it could have.", "Slack's formula gives 11 W/(m K) at 300 K, for 2 atoms in the primitive cell and a Grüneisen parameter of 1.56, which is only guessed from Poisson's ratio, 0.26. No scattering of phonons was calculated."]}, "run_times": {"this_calculation": ["The learned potential PET-OMat, finite-difference Hessian to precondition DFT's relaxation, 2 runs (2 atoms): 1 s each on 4 vCPUs (Intel Xeon).", "VASP, AM05 relaxation in a fixed cell for the elastic constants, 2 runs (2 atoms, 1,024 k-points, 1 step): 20 to 21 s each on 16 vCPUs (AMD EPYC).", "Together these used 11 vCPU-minutes."]}}